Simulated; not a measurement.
{"formula": "AlN", "space_group": "P6_3mc", "property": "the gap and the moments in a hybrid functional", "method": {"name": "a hybrid functional, starting from the crystal as relaxed in r²SCAN", "program": "dft", "settings": {"hybrid": "PBE0"}, "run_in": "PBE0", "as_run": ["The DFT code calculated the crystal as relaxed in r²SCAN, with no atom moved, in PBE0, which has 25% exact exchange at every range, with the rest of exchange and correlation from PBE."], "in_general": "Bands and any moments are made self-consistent in the hybrid from the ground state's magnetic order, with atoms held and without spin–orbit coupling. The less a crystal screens, the more exact exchange it needs. In our tests against 125 nonmagnetic solids' measured gaps, HSE06 was mostly nearer where PBE0 gave under 5 eV, which averaged 0.5 too wide. PBE0 was nearer above. Beyond 6.5 eV both fell short. The DFT code gives the levels and the moments, and our own scripts find the band edges among them."}, "notes": ["The DFT code calculated the crystal as relaxed in r²SCAN, with no atom moved, in PBE0, which has 25% exact exchange at every range, with the rest of exchange and correlation from PBE."], "structure": {"cell": {"a": 3.107, "c": 4.978}, "sites": [["Al", "2b", "1/3", "2/3", 0], ["N", "2b", "1/3", "2/3", 0.3816]], "relaxed_in": "r²SCAN", "starting_structure": "a measured one from the Crystallography Open Database"}, "values": {"band_gap_by_PBE0_in_eV": 6.33}, "notes_on_the_results": {"notes": ["Band gap (PBE0): 6.33 eV, direct, at Γ. r²SCAN's own gap is 4.88 eV, and direct."]}, "run_times": {"this_calculation": ["PBE0 single point (4 atoms, 144 k-points): 10 s on 16 vCPUs (Intel Xeon)."]}}